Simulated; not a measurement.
{"formula": "C7H10BrNO4S", "space_group": "P-1", "property": "spin–orbit splittings at the band edges", "method": {"name": "r²SCAN with spin–orbit coupling", "program": "dft", "known_error": "In our tests on 11 semiconductors with no atom heavier than tellurium, r²SCAN's split-off energies were typically 5% under the measured ones (in Carrier and Wei, arXiv:cond-mat/0403409), while its gaps are usually too narrow, and its spin splittings have had only one test against measurement (Sakano et al., arXiv:1205.3005)."}, "notes": ["The bands, and so the gap, were made self-consistent with spin–orbit coupling, with no atom moved.", "The crystal has an inversion, which with time reversal keeps every level twofold, so no band's spins are split.", "Coordinates of k are in the reciprocal axes of the conventional cell.", "The remaining notes are on the crystal's structure and ground state.", "In a crystal of molecules, the gap in r²SCAN+rVV10 was typically 35 to 45% narrower than by G₀W₀ in our tests."], "structure": {"cell": {"a": 4.88, "b": 6.317, "c": 16.179, "alpha": 97.51, "beta": 94.95, "gamma": 100.74}, "sites": [["C", "2i", 0.0244, 0.1188, 0.362], ["C", "2i", 0.0523, 0.9145, 0.3224], ["C", "2i", 0.1146, 0.166, 0.7537], ["C", "2i", 0.1604, 0.7629, 0.6707], ["C", "2i", 0.2502, 0.7864, 0.3579], ["C", "2i", 0.295, 0.046, 0.7874], ["C", "2i", 0.3229, 0.8457, 0.747], ["H", "2i", 0.0966, 0.3223, 0.7874], ["H", "2i", 0.1774, 0.6071, 0.637], ["H", "2i", 0.1893, 0.739, 0.4175], ["H", "2i", 0.2491, 0.5814, 0.9636], ["H", "2i", 0.2527, 0.64, 0.3143], ["H", "2i", 0.3229, 0.1558, 0.9146], ["H", "2i", 0.4665, 0.7546, 0.774], ["H", "2i", 0.4629, 0.884, 0.3714], ["H", "2i", 0.4127, 0.9658, 0.1131], ["H", "2i", 0.421, 0.7135, 0.1333], ["O", "2i", 0.1243, 0.0808, 0.0937], ["O", "2i", 0.2202, 0.7144, 0.9392], ["O", "2i", 0.2232, 0.3501, 0.9995], ["O", "2i", 0.2185, 0.4688, 0.1477], ["N", "2i", 0.4544, 0.1343, 0.8688], ["S", "2i", 0.1064, 0.2974, 0.0769], ["Br", "2i", 0.2536, 0.2452, 0.464]], "relaxed_in": "r²SCAN+rVV10", "starting_structure": "a measured one from the Crystallography Open Database"}, "values": {"r²SCAN_gap_without_the_coupling_eV": 4.19, "r²SCAN_gap_with_the_coupling_eV": 4.18, "valence_top_at": "zone-boundary point k = (0.5, −0.5, 0)", "conduction_bottom_at": "zone-boundary point k = (0, 0.5, −0.5)", "valence_spin_splitting_meV": 0, "valence_spin_splitting_coefficient_α_eV_Å": 0, "conduction_spin_splitting_meV": 0, "conduction_spin_splitting_coefficient_α_eV_Å": 0}, "ground_state": {"method": "r²SCAN+rVV10", "program": "dft", "energy_above_hull_meV_per_atom": 186, "magnetic_order": "none"}, "notes_on_the_results": {"notes": ["Without the coupling, neither edge is a threefold level that lies clear of the other bands, so no split-off energy is given.", "The remaining notes are on the crystal's structure and ground state.", "Its volume ends 5% smaller than in the measured structure from which it began. The calculation leaves out thermal and zero-point expansion."]}, "run_times": {"this_property": ["r²SCAN single point, 2 runs (48 atoms): 10 s (24 k-points) and 17 s (80 k-points) on 16 vCPUs (Intel Xeon).", "r²SCAN single point with band energies, 2 runs (48 atoms, 24 k-points): 17 s (bands at 14 k-points) and 26 s (bands at 69 k-points) on 16 vCPUs (Intel Xeon).", "r²SCAN+SOC single point with band energies (48 atoms, 24 k-points, with a search for the band edges over many further k-points): 26 s on 16 vCPUs (Intel Xeon).", "Together these used 26 vCPU-minutes."]}}